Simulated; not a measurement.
{"formula": "Mg2SiO4", "space_group": "Fd-3m", "property": "point defect", "of": {"defect": "O vacancy"}, "method": {"name": "DD-RSH-CAM supercell at one k-point, with the atoms held where r²SCAN left them after a search in PBEsol, and corrected for its size", "program": "VASP 6.6.1, with our DFT code for the band gap and the permittivities, and pydefect 0.10.1 for the correction", "known_error": "Seven anion vacancies' levels were 0.2 eV from measured ones on average."}, "notes": ["Charges from +2 to −2 were calculated, in a supercell of 84 atoms whose images lie 9.9 Å apart. There, at one mean-value k-point, away from Γ, VASP relaxed eight defect structures with PBEsol, and then, with r²SCAN, the best at each charge that the defect held. A relaxation stops, often at its first step in the second functional, once it is predicted to gain under 4 meV more in the first or 8 meV in the second, and that gain is counted. One that runs out of steps may have up to 50 meV left. The size correction (after Kumagai and Oba) uses a static permittivity of 7.5.", "In our tests on nine oxides of Zn, Cd or main-group metals, DD-RSH-CAM's gap was always wider than the measured one, by 0.7 eV on average. So this gap may be too wide, and levels may lie nearer one edge or both than is given.", "The remaining notes are on the crystal's structure and ground state.", "A real form can lie above another if it is made at high pressure or temperature. DFT can also misrank two forms, as r²SCAN puts rutile above anatase, and hcp Co above bcc.", "The gap in r²SCAN is typically 20 to 30% too narrow, by our tests."], "caution": "Some of these results are doubtful; see the notes after them.", "values": {"host_band_gap_eV": 9.18, "stable_charges": [2, 1, 0, -1], "transition_levels": [{"charges": "+2/+1", "above_valence_band_eV": 4.65, "below_conduction_band_eV": 4.54}, {"charges": "+1/0", "above_valence_band_eV": 5.05, "below_conduction_band_eV": 4.14}, {"charges": "0/-1", "above_valence_band_eV": 8.2, "below_conduction_band_eV": 0.98}]}, "structure": {"origin_choice": 2, "cell": {"a": 8.061}, "sites": [["Mg", "16c", 0, 0, 0], ["Si", "8b", 0.375, 0.375, 0.375], ["O", "32e", 0.2558, 0.2558, 0.2558]], "relaxed_in": "r²SCAN", "starting_structure": "a calculated one from the Materials Project"}, "ground_state": {"method": "r²SCAN", "program": "our DFT code", "energy_above_hull_meV_per_atom": 55, "magnetic_order": "none"}, "notes_on_the_results": {"notes": ["VASP then ran DD-RSH-CAM on five of the defect's structures and on the perfect cell, with the atoms held. Those are the states that were stable in r²SCAN or might become so, and the hybrid hasn't tested any other charge. The valence-band top is the perfect cell's highest level, moved by r²SCAN's step from its k-point to the true top, and the gap of 9.2 eV is DD-RSH-CAM's by our DFT code. DD-RSH-CAM's share of exact exchange falls from 100% at short range to 34% at long range, which is the inverse of the crystal's electronic permittivity, and is half way between at 0.3 Å.", "As the Fermi level rises through the gap, the defect's charge goes from +2 to +1, then 0, then −1. (+2/+1) lies 4.65 eV above the valence-band top and 4.54 eV below the conduction-band bottom. (+1/0) lies 5.05 eV above the valence-band top and 4.14 eV below the conduction-band bottom. (0/−1) lies 8.20 eV above the valence-band top and 0.98 eV below the conduction-band bottom.", "Counting from the valence-band top, the study from r²SCAN's energies, in HSE06's gap of 7.0 eV, has (+2/+1) at 2.99 eV; (+1/0) at 3.57 eV; (0/−1) at 6.82 eV. That puts (+2/+1) 3.99 eV, (+1/0) 3.41 eV and (0/−1) 0.16 eV below HSE06's conduction-band bottom.", "At a charge of +2, its nearest Si (at first 1.66 Å away) moves about 0.8 Å outwards. At a charge of +1, with one unpaired electron and 39% of the atoms' spin on one Si, its nearest Si (at first 1.66 Å away) moves about 0.15 Å outwards. At a charge of 0, its nearest Si (at first 1.66 Å away) moves about 0.05 Å inwards. At a charge of −1, with one unpaired electron and 58% of the atoms' spin on one Si and three Mg, its nearest Si (at first 1.66 Å away) moves about 0.05 Å inwards.", "At a charge of −2, DD-RSH-CAM leaves a force of 0.8 eV/Å, net of any in the perfect cell, on an atom of a localised state that misses being stable by 0.31 eV, so that state might gain up to some tenths of an eV by relaxing.", "The remaining notes are on the crystal's structure and ground state.", "The crystal lies 55 meV per atom above another structure of this formula, a measured one (COD 9014297) in space group Pnma."]}, "run_times": {"this_property": ["Our DFT code, r²SCAN DFPT permittivity and Born charges with their ground state (14 atoms, 4×4×4 k-mesh, further k-points of its own for the field's response): 17 s on 4 vCPUs (Intel Xeon Platinum 8175M).", "Our DFT code, RPA@r²SCAN dielectric matrix at one q-point with its ground state (14 atoms, 4 k-points, 1,176 empty bands, 150 eV screening cutoff): 8 s on 16 vCPUs (AMD EPYC).", "Our DFT code, DD-RSH-CAM single point (14 atoms, 4×4×4 k-mesh): 12 s on 16 vCPUs (AMD EPYC).", "Our DFT code, DD-RSH-CAM's screened stand-in single point with band energies (14 atoms, 4×4×4 k-mesh, bands at 1 k-point): 18 s on 16 vCPUs (AMD EPYC).", "Our DFT code, r²SCAN single point (14 atoms, 4×4×4 k-mesh): 2 s on 4 vCPUs (AMD EPYC 9R45).", "Our DFT code, HSE06 single point with band energies (14 atoms, 4×4×4 k-mesh, bands at 1 k-point): 18 s on 16 vCPUs (AMD EPYC).", "Our DFT code, r²SCAN single point with band energies (14 atoms, 5×5×5 k-mesh, bands at 4 k-points): 6 s on 4 vCPUs (AMD EPYC).", "Our DFT code, r²SCAN DFPT Γ-point phonons, permittivity and Born charges with their ground state (14 atoms, 4×4×4 k-mesh, further k-points of its own for the field's response): 22 s on 4 vCPUs (AMD EPYC 9R45).", "pydefect, finite-size charge corrections, 15 runs: 2 to 3 s each on 4 vCPUs, summing to 33 s.", "Its runs, timed or not, include those on the perfect crystal, and the semilocal search for the defect's structures."]}}